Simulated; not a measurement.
{"formula": "CaBi2O6", "space_group": "P-31m", "property": "Seebeck coefficient against doping and temperature", "of": {"carriers": "holes"}, "method": {"name": "Boltzmann equation at a constant relaxation time, on HSE06's bands with spin–orbit coupling", "program": "The DFT code and BoltzTraP2 26.3.1", "known_error": "In our only tests with gaps over 1 eV in r²SCAN, on three oxides and TiCoSb, whose gaps reach 2.2 eV, it fell short of all 14 measured coefficients, typically by a third. Our tests had bands that were fitted to HSE06's levels at fewer k-points."}, "notes": ["Each mass is that of one parabolic band with as many holes and the same conductivity or Seebeck coefficient.", "The values without an axis are for grains of all orientations side by side.", "While one sign of carrier conducts, the coefficient depends on how the relaxation time changes with energy, and not on its length. The second set of values has scattering in proportion to the density of states, which in doped crystals missed measurements by more, nearly always falling short, and sometimes had the wrong sign.", "Doping only moves the Fermi level in the static crystal's bands, which is crude at 10²¹ per cm³. Phonon drag and polarons are left out, and whether the crystal can be so doped or so heated isn't calculated.", "The remaining notes are on the crystal's structure and ground state.", "The gap in r²SCAN is typically 20 to 30% too narrow, by our tests."], "caution": "Some of these results are doubtful; see the notes after them.", "structure": {"cell": {"a": 5.534, "c": 5}, "sites": [["Ca", "1a", 0, 0, 0], ["Bi", "2d", "1/3", "2/3", 0.5], ["O", "6k", 0.36, 0, 0.2713]], "relaxed_in": "r²SCAN", "starting_structure": "a calculated one from the Open Quantum Materials Database"}, "values": {"net_doping_per_cm3": [1e+18, 1e+19, 1e+20, 1e+21], "seebeck_coefficient_microvolt_per_K": {"300 K": [783, 585, 388, 203], "600 K": [875, 677, 479, 283], "900 K": [921, 723, 524, 328]}, "seebeck_coefficient_with_scattering_by_density_of_states_microvolt_per_K": {"300 K": [710, 512, 315, 132], "600 K": [821, 623, 425, 234], "900 K": [883, 685, 487, 292]}, "seebeck_coefficient_by_axis_microvolt_per_K": {"a": {"300 K": [787, 589, 392, 210], "600 K": [902, 704, 506, 312], "900 K": [953, 755, 556, 360]}, "c": {"300 K": [781, 583, 386, 200], "600 K": [859, 660, 462, 265], "900 K": [897, 698, 500, 302]}}, "conductivity_over_relaxation_time_1e18_per_ohm_m_s": {"300 K": [0.0047, 0.047, 0.46, 4.2], "600 K": [0.0032, 0.032, 0.32, 3.1], "900 K": [0.0026, 0.026, 0.26, 2.6]}, "conductivity_over_relaxation_time_by_axis_1e18_per_ohm_m_s": {"a": {"300 K": [0.0023, 0.023, 0.23, 2.1], "600 K": [0.0018, 0.018, 0.18, 1.8], "900 K": [0.0017, 0.017, 0.17, 1.7]}, "c": {"300 K": [0.0093, 0.093, 0.92, 8.4], "600 K": [0.006, 0.06, 0.6, 5.7], "900 K": [0.0044, 0.044, 0.44, 4.3]}}, "fermi_level_below_the_valence_band_top_eV": {"300 K": [-0.17, -0.11, -0.05, 0.01], "600 K": [-0.41, -0.29, -0.17, -0.05], "900 K": [-0.67, -0.49, -0.31, -0.13]}, "conductivity_mass_in_electron_masses": {"300 K": [6.0, 6.0, 6.1, 6.7], "600 K": [8.8, 8.8, 8.8, 9.1], "900 K": [11, 11, 11, 11]}, "seebeck_mass_in_electron_masses": {"300 K": [9.4, 9.4, 9.5, 9.9], "600 K": [9.6, 9.6, 9.6, 9.6], "900 K": [9.1, 9.1, 9.1, 9.1]}, "highest_power_factor_over_relaxation_time_1e10_W_per_m_K2_s": {"300 K": 17, "600 K": 25, "900 K": 28}, "doping_at_that_power_factor_per_cm3": {"300 K": 1e+21, "600 K": 1e+21, "900 K": 1e+21}, "seebeck_coefficient_at_that_power_factor_microvolt_per_K": {"300 K": 203, "600 K": 283, "900 K": 328}, "gap_of_these_bands_eV": 2.67}, "ground_state": {"method": "r²SCAN", "program": "dft", "energy_above_hull_meV_per_atom": 28, "magnetic_order": "none"}, "notes_on_the_results": {"notes": ["The holes are so heavy that they may hop rather than move in bands, which the calculation assumes.", "HSE06's levels were calculated at every k-point. A rough fit to them, from r²SCAN's bands, served only to choose the first of those k-points.", "The bands have a gap of 2.67 eV, against a gap of 1.65 eV in r²SCAN with spin–orbit coupling.", "Within 0.3 eV of their top, the valence bands have maxima at a point near k = (0.33, 0.33, 0.25) (2 valleys), at a point near k = (0.38, −0.19, 0.06) (2 valleys, 0.14 eV lower), at A (one valley, 0.15 eV lower), at a point near k = (0.67, −0.33, 0.12) (2 valleys, 0.23 eV lower) and further off at other points. Here k is in the reciprocal axes of the conventional cell. Valleys with a barrier of under 15 meV between them count as one. Where two bands cross, the interpolation can make the crossing look like a valley.", "The sums count the calculated bands' states within 1.2 eV of the band edges, with BoltzTraP2's limit on the Fermi function's argument (fd._FD_XMAX) set to 60. For the second set, our script finds the mean squared velocity at each energy in bins of 0.005 meV, on up to eight randomly shifted k-meshes.", "BoltzTraP2 interpolated the bands from 108 k-points that symmetry leaves distinct, and misses further points near the edges by about 3 meV. As a check, the sums were repeated with those further points in the interpolation, with other random shifts. That changes the given tables of Seebeck coefficients and conductivities by 3% or less, with a coefficient's size taken as at least 86 μV/K and at most 500.", "The highest power factor is sought among the dopings of 10¹⁷ to 10²¹ per cm³ that give the coefficient the carriers' own sign, and leave the Fermi level within 0.5 eV of the gap. At 300, 600 and 900 K it is still rising at one of those limits.", "The remaining notes are on the crystal's structure and ground state.", "Learned potentials relaxed some other structures of this formula and put them higher, and DFT didn't calculate them, so one may still be lower."]}, "run_times": {"this_property": ["r²SCAN+SOC single point with band energies, 3 runs (9 atoms, 80 k-points): from 9 s (bands at 35 k-points) to 16 s (bands at 78 k-points) on 16 vCPUs (AMD EPYC), summing to 38 s.", "r²SCAN+SOC single point with band energies, 3 runs (9 atoms, 80 k-points): from 11 s (bands at 6 k-points) to 15 s (bands at 13 k-points) on 4 vCPUs (AMD EPYC), summing to 40 s.", "Gaussian-process model of a hybrid's correction to the bands, 4 runs: 1 to 2 s each on 4 vCPUs (AMD EPYC), summing to 6 s.", "HSE06+SOC single point with band energies, 5 runs (9 atoms, 4×4×4 k-mesh, light settings): from 70 s (bands at 12 k-points) to 9.5 min (bands at 85 k-points) on 16 vCPUs, summing to 17 min.", "BoltzTraP2, band interpolation and Boltzmann transport, 2 runs (9 atoms, 10 bands): 40 s (148 irreducible k-points) and 42 s (108 irreducible k-points) on 4 vCPUs (AMD EPYC).", "BoltzTraP2, band interpolation and search for valleys (9 atoms, 10 bands, 108 irreducible k-points): 7 s on 4 vCPUs (AMD EPYC).", "Together these used 4.7 vCPU-hours."]}}